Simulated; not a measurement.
{"formula": "Ba3Dy2P4S16", "space_group": "Pbcn", "property": "relaxed structure and ground state", "method": {"name": "PBEsol", "program": "our DFT code", "in_general": "The crystal is relaxed with density functional theory in our DFT code, a plane-wave PAW code, using PBEsol, a GGA functional, with spin. DFT starts from a learned potential's guess (PET-MAD or PET-OMat) where that lies near the starting structure, and from the starting structure too where the guess goes far. A few collinear magnetic orders are tried wherever a moment survives, and the relaxation keeps the starting symmetry unless such an order lowers it. All this is at 0 K, for perfectly ordered crystals, without zero-point energy, spin–orbit coupling, a Hubbard U or long-range dispersion forces.", "caveats": ["Holding 4f in the core can leave false steps in formation energy against La and Lu, which keep it in the valence. We haven't measured them in PBEsol. A frozen 4f shell overstates the lanthanides' contraction. In our r²SCAN tests against measured cells, insulators' volumes were typically 2% too large with Pr or Nd and 1 to 2% too small with Dy to Tm, against 0.5% too large with Y, La or Lu.", "Our PAW files hold the 4f electrons of Dy in the core, as those of a trivalent ion, so its 4f moments and levels are left out unless a method treats that shell by name."]}, "notes": ["Dy is calculated as trivalent, with its 4f electrons held in the core, so their moment and levels are left out. Its PAW file is pslibrary's, regenerated by Quantum ESPRESSO 7.5's atomic code with an added f projector that was set by agreement with VASP.", "Holding 4f in the core can leave false steps in formation energy against La and Lu, which keep it in the valence. We haven't measured them in PBEsol. A frozen 4f shell overstates the lanthanides' contraction. In our r²SCAN tests against measured cells, insulators' volumes were typically 2% too large with Pr or Nd and 1 to 2% too small with Dy to Tm, against 0.5% too large with Y, La or Lu."], "structure": {"cell": {"a": 18.906, "b": 10.192, "c": 12.505}, "sites": [["Ba", "4c", 0, 0.1178, 0.25], ["Ba", "8d", 0.2277, 0.2125, 0.6102], ["Dy", "8d", 0.0738, 0.3723, 0.8874], ["P", "8d", 0.1032, 0.4954, 0.1396], ["P", "8d", 0.1311, 0.0603, 0.9521], ["S", "8d", 0.0151, 0.3866, 0.0987], ["S", "8d", 0.0304, 0.1192, 0.9144], ["S", "8d", 0.0686, 0.3171, 0.6692], ["S", "8d", 0.147, 0.0675, 0.1156], ["S", "8d", 0.1505, 0.1206, 0.3934], ["S", "8d", 0.1532, 0.4329, 0.2718], ["S", "8d", 0.1699, 0.4942, 0.5125], ["S", "8d", 0.1934, 0.2083, 0.887]], "relaxed_in": "PBEsol", "starting_structure": "a measured one from the Crystallography Open Database", "before_relaxation": {"space_group": "Pbcn", "cell": {"a": 19.112, "b": 10.265, "c": 12.602}, "sites": [["Ba", "4c", 0, 0.1194, 0.25], ["Ba", "8d", 0.2277, 0.2107, 0.6114], ["Dy", "8d", 0.0734, 0.3718, 0.887], ["P", "8d", 0.1025, 0.495, 0.1398], ["P", "8d", 0.1312, 0.0615, 0.9513], ["S", "8d", 0.0157, 0.3867, 0.0996], ["S", "8d", 0.0315, 0.1185, 0.9146], ["S", "8d", 0.0692, 0.3189, 0.6683], ["S", "8d", 0.1469, 0.0691, 0.1131], ["S", "8d", 0.1502, 0.1175, 0.3944], ["S", "8d", 0.1525, 0.433, 0.2695], ["S", "8d", 0.1681, 0.4938, 0.514], ["S", "8d", 0.1925, 0.207, 0.8854]]}}, "values": {"volume_Å3_per_atom": 24.1, "density_g_per_cm3": 3.79, "formation_energy_eV_per_atom": -1.223, "band_gap_eV": 2.25, "least_direct_gap_eV": 2.25, "magnetic_order_without_4f_moments": "none"}, "measured": ["The calculation began from the structure of COD 4000670 (Klawitter et al., Chemistry of Materials, 2005, doi:10.1021/cm051860n)."], "notes_on_the_results": {"notes": ["Relaxed Ba₃Dy₂P₄S₁₆: space group Pbcn, 100 atoms in the primitive cell, 24.10 Å³ per atom, 3.79 g/cm³", "Neighbours: Ba1 has 8 S at 3.22 to 3.36 Å [distorted BaS₈ cube]. Ba2 has 9 S at 3.19 to 3.52 Å. Dy has 8 S at 2.73 to 2.98 Å. P1 and P2 have 4 S at 2.01 to 2.08 Å. S1 and S3 have 1 P at 2.05 to 2.06 Å, 2 Dy at 2.79 to 2.98 Å and 1 Ba at 3.28 to 3.34 Å. S2 and S6 have 1 P at 2.01 to 2.05 Å, 1 Dy at 2.73 to 2.88 Å and 1 Ba at 3.22 to 3.37 Å. S4 has 1 P at 2.07 Å and 3 Ba (1 at 3.24, 1 at 3.26 and 1 at 3.29 Å). S5 has 1 P at 2.02 Å and 2 Ba at 3.22 and 3.36 Å. S7 and S8 have 1 P at 2.03 to 2.08 Å, 1 Dy at 2.76 to 2.81 Å and 2 Ba at 3.19 to 3.52 Å. The shortest Ba–P distance is 3.81 Å.", "Formation energy: −1.223 eV per atom, from bcc Ba (space group Im-3m), hcp Dy (space group P6_3/mmc), black P (space group Cmce; measured enthalpies usually start from red P or else from white P, which lies higher) and orthorhombic S₈ (space group Fddd).", "Magnetism: no moments survive from a start with parallel spins. Dy's 4f moment is left out, since its 4f electrons are held in the core.", "Band gap (PBEsol): 2.25 eV, direct, at a point near k = (0, 0, 0.17). The conduction bands are as low at a point near k = (0.08, 0.17, 0.19), to within 0.01 eV. Here k is in the reciprocal axes of the conventional cell."]}, "run_times": {"this_calculation": ["The learned potential PET-OMat, first guess at the structure, which DFT may not use (100 atoms): 16 s on 4 vCPUs (AMD EPYC).", "Our DFT code, PBEsol single point, 2 runs (100 atoms): 71 s (4 k-points, spin-polarised) and 87 s (16 k-points) on 16 vCPUs.", "Our DFT code, PBEsol relaxation (100 atoms, 4 k-points, 10 steps): 6.3 min on 16 vCPUs (Intel Xeon).", "Our DFT code, PBEsol single point with band energies, 2 runs (100 atoms, 4 k-points): 5.8 min (bands at 20 k-points) and 26 min (bands at 37 k-points) on 16 vCPUs (Intel Xeon).", "Together these used 11 vCPU-hours."]}}